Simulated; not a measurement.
{"formula": "KLiTiO3", "space_group": "Cmcm", "property": "effective masses", "method": {"name": "r²SCAN without spin–orbit coupling or phonons, as the bare bands' conductivity masses, averaged over each edge's carriers at 300 K", "program": "The DFT code and BoltzTraP2 26.3.1", "known_error": "In our tests against HSE06 with spin–orbit coupling, r²SCAN's mean masses were 8% off for the electrons of 12 semiconductors and 13% off for the holes of nine, which were mostly too light."}, "notes": ["A carrier's mass is the harmonic mean over directions.", "The distance to the next band is the least at one k-point, among the states within 0.1 eV of the edge.", "Coordinates of k are in the reciprocal axes of the conventional cell.", "The remaining notes are on the crystal's structure and ground state.", "In a wide-gap oxide of Ti, V, Nb, Ta, Mo or W, the gap in r²SCAN is typically 0 to 15% below the measured edge of absorption, by our tests."], "values": {"electron_mass_mₑ": 2.1, "electron_masses_by_direction_mₑ": {"along c": 1.2, "along a": 2.0, "along b": 20}, "electron_density_of_states_mass_mₑ": 3.0, "effective_density_of_conduction_states_at_300_K_per_cm3": 1.3e+20, "conduction_bottom_at": "Γ", "distance_to_the_next_conduction_band_eV": 0.81, "hole_mass_mₑ": 2.3, "hole_masses_by_direction_mₑ": {"along c": 1.3, "along a": 2.7, "along b": 5.8}, "hole_density_of_states_mass_mₑ": 6.8, "effective_density_of_valence_states_at_300_K_per_cm3": 4.5e+20, "valence_top_at": "near k = (0.44, 0, 0)", "distance_to_the_next_valence_band_eV": 0.0}, "structure": {"cell": {"a": 5.492, "b": 10.126, "c": 5.398}, "sites": [["K", "4c", 0, 0.2296, 0.25], ["Li", "4c", 0, 0.9298, 0.25], ["Ti", "4c", 0, 0.5576, 0.25], ["O", "4c", 0, 0.7308, 0.25], ["O", "8e", 0.2675, 0, 0]], "relaxed_in": "r²SCAN", "starting_structure": "a calculated one, made by putting other elements into a structure from the Materials Project or the Crystallography Open Database and relaxing it with the learned potential PET-OMat"}, "ground_state": {"method": "r²SCAN", "program": "dft", "energy_above_hull_meV_per_atom": 2, "magnetic_order": "none"}, "run_times": {"this_property": ["r²SCAN single point with band energies, 3 runs (12 atoms, 72 k-points): from 9 s (bands at 66 k-points) to 16 s (bands at 69 k-points) on 4 vCPUs (Intel Xeon), summing to 35 s.", "r²SCAN single point with band energies, 4 runs (12 atoms, 72 k-points): from 6 s (bands at 254 k-points) to 10 s (bands at 286 k-points) on 16 vCPUs, summing to 31 s.", "BoltzTraP2, band interpolation and Boltzmann transport (12 atoms, 6 bands, 635 irreducible k-points): 33 s on 4 vCPUs (AMD EPYC).", "Together these used 13 vCPU-minutes."]}}